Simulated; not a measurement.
{"formula": "Cs3Cr2Cl9", "space_group": "P6_3/mmc", "property": "surface energy and band edges", "of": {"face": "(1 0 -1 0)", "termination": "half a plane of Cs, with Cl at 0.20 Å beneath it as cut"}, "method": {"name": "r²SCAN+U+rVV10 (U = 1 eV on Cr) on a slab, with HSE06 for the band edges that are marked so", "program": "dft", "known_error": "Magnets with a gap are untested, and on ten faces of other crystals ionisation energies were on average 0.8 eV too low in r²SCAN and 0.4 eV off in HSE06, and up to 1.7 and 1.1 too low. No slab in those tests had a U."}, "notes": ["The slab was started in the crystal's magnetic order, and no other was tried at the face.", "The moments are sizes, for each element's outermost atoms, however deep those lie. Each is within a sphere whose radius is about 0.4 of its atom's shortest bond, so a change in that bond at the face changes the value by that alone.", "The cut leaves half of one plane on each side, and a face that ends in a whole plane can have very different values.", "The cut breaks 15.8 Cs–Cl (3.57 to 3.81 Å) bonds per nm², for the two new faces together.", "With a U, the d or f electrons at a face may have several states, and no other was sought.", "The slab is bare and stoichiometric. A learned potential (PET-OMat) chose its cut and starting positions, from which r²SCAN+U+rVV10 relaxed it, with its middle held. A reconstruction may have been missed.", "The remaining notes are on the crystal's structure and ground state.", "In our tests on five chlorides and bromides, the gap in r²SCAN with a U was up to 1.5 eV too narrow.", "r²SCAN+U+rVV10 can choose the wrong magnetic order, or give one to a crystal that really has none."], "structure": {"cell": {"a": 7.155, "c": 17.73}, "sites": [["Cs", "2b", 0, 0, 0.25], ["Cs", "4f", "1/3", "2/3", 0.0771], ["Cr", "4f", "1/3", "2/3", 0.661], ["Cl", "6h", 0.5159, 0.0318, 0.25], ["Cl", "12k", 0.1776, 0.3552, 0.5914]], "relaxed_in": "r²SCAN+U+rVV10 (U = 1 eV on Cr)", "starting_structure": "a measured one from the Crystallography Open Database", "slab": {"atoms": 112, "thickness_A": 24.8, "surface_cell": {"a": 7.16, "b": 17.73, "gamma": 90.0}}}, "values": {"surface_energy_J_per_m2": 0.19, "ionisation_energy_eV": 6.46, "electron_affinity_eV": 3.61, "ionisation_energy_hse06_eV": 7.19, "electron_affinity_hse06_eV": 3.1, "gap_at_face_eV": 2.85, "tensile_surface_stress_averaged_over_directions_N_per_m": 0.1, "outer_atoms_move_out_from_slab_middle_A": {"Cs": -0.08}, "moment_within_spheres_of_topmost_atoms_μB": {"Cr": 2.68}, "their_moment_within_spheres_in_the_crystal_μB": {"Cr": 2.68}}, "ground_state": {"method": "r²SCAN+U+rVV10", "program": "dft", "energy_above_hull_meV_per_atom": 0, "magnetic_order": "antiferromagnetic"}, "run_times": {"this_property": ["The learned potential PET-OMat, first guess at the structure, which DFT may not use (56 atoms): 15 s on 4 vCPUs (AMD EPYC).", "The learned potential PET-OMat, screening and relaxations of candidate slabs, 5 runs: from 8 s (at most 96 atoms) to 6.4 min (at most 200 atoms, 8 faces) on 16 vCPUs, summing to 11 min.", "r²SCAN+U+rVV10 relaxation in a fixed cell, 5 runs (spin-polarised, cell with vacuum): from 27 s (56 atoms, 3 k-points, 4 steps) to 4.6 min (112 atoms, 6 k-points, 2 steps) on 16 vCPUs, summing to 12 min.", "r²SCAN+U+rVV10 relaxation in a fixed cell (168 atoms, 2 k-points, spin-polarised, cell with vacuum, 6 steps): 6.5 min on 32 vCPUs (Intel Xeon).", "r²SCAN+U+rVV10 single point, 12 runs (spin-polarised): from 9 s (56 atoms, 2 k-points, cell with vacuum) to 7.0 min (168 atoms, 4 k-points, cell with vacuum) on 16 vCPUs, summing to 23 min.", "r²SCAN+U+rVV10 single point with band energies, 3 runs (6 k-points, spin-polarised): from 16 s (56 atoms, bands at 1 k-point) to 12 min (112 atoms, bands at 14 k-points, cell with vacuum) on 16 vCPUs, summing to 16 min.", "r²SCAN+U+rVV10 single point with band energies (168 atoms, 4 k-points, bands at 10 k-points, spin-polarised, cell with vacuum): 11 min on 32 vCPUs (Intel Xeon).", "HSE06 single point with band energies (56 atoms, 4 k-points, bands at 2 k-points, spin-polarised): 1.7 min on 32 vCPUs (AMD EPYC).", "HSE06 single point, 3 runs (spin-polarised, cell with vacuum): from 93 s (56 atoms, 2 k-points) to 9.2 min (112 atoms, 1 k-point) on 16 vCPUs, summing to 14 min.", "Together these used 31 vCPU-hours.", "These runs were for 3 cuts of its faces together."]}}